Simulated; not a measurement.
{"formula": "BaMgInGa2", "space_group": "I-4m2", "property": "orbital make-up of the electronic states", "method": {"name": "r²SCAN, with Löwdin's projections of the states", "program": "our DFT code", "known_error": "In our tests on 61 crystals, our DFT code and VASP agreed within 0.05 eV on a centre and 1 point on a share nine times in ten, but another choice of orbitals often changes a share by 10 to 60% of itself, and typically moves a centre by 0.1 eV, or by 0.3 for an early metal's d and 0.7 for a metal's p."}, "notes": ["Our DFT code projects the states on free atoms' orbitals, made orthogonal by Löwdin's method, and our own script averages over energy, so counts and shares are approximate.", "A shell's centre is the mean energy of the middle 80% of its filled states, over all its element's atoms, and its marks are the means around their 10% and 90% points. Its count includes its share of the bonds, so a formally empty shell has one too.", "Energies are from the Fermi level, and states are counted down to −17 eV. A shell may have gaps between its marks, so its centre is a mean and needn't be a level. Weight in a distant band can pull a mark far out, and the centre too.", "Densities of states are of both spins, and are converged to about 5%, except beside narrow peaks and in dips. Those at the Fermi level are averaged over about 0.1 eV, so beside a steep edge they take in its tail.", "The rest of the states lies in shells that aren't named, such as most elements' outer s, or in no orbital, as between the atoms. Most metals' empty p shells aren't projected on, so their neighbours' counts and shares take in part of that weight.", "The empty d shell of Ba is projected on for the shares, and not for the counts.", "The d shell of Ba is wide enough to take in part of the neighbours' states, so its weight at the Fermi level can be too high.", "These states are calculated without spin–orbit coupling, which would split Ba 5p and In 5p."], "values": {"filled_shells": {"Ba 5p": {"electrons_per_atom": 6.0, "centre_eV": -13.64, "lower_mark_eV": -13.8, "upper_mark_eV": -12.9}, "In 5s": {"electrons_per_atom": 1.1, "centre_eV": -5.88, "lower_mark_eV": -8.3, "upper_mark_eV": -2.7}, "In 5p": {"electrons_per_atom": 2.4, "centre_eV": -2.98, "lower_mark_eV": -7.5, "upper_mark_eV": -0.8}, "Ga 4s": {"electrons_per_atom": 1.3, "centre_eV": -6.29, "lower_mark_eV": -8.3, "upper_mark_eV": -2.6}, "Ga 4p": {"electrons_per_atom": 2.8, "centre_eV": -2.21, "lower_mark_eV": -6.7, "upper_mark_eV": -0.5}}, "states_at_the_fermi_level_per_eV_per_atom": 0.33, "mean_states_per_eV_per_atom_in_ranges_from_the_fermi_level": {"−1.5 to 0 eV": 0.5, "−0.3 to 0 eV": 0.36, "0 to 0.3 eV": 0.27, "0 to 1.5 eV": 0.34}, "shares_at_the_fermi_level_percent": {"Ga 4p": 47, "Ba 5d": 28, "In 5p": 12, "Ga 4s": 3, "In 5s": 2, "the rest": 8}, "states_at_the_fermi_level_per_eV_per_atom_of_its_element": {"Ba 5d": 0.47, "In 5s": 0.039, "In 5p": 0.19, "Ga 4s": 0.025, "Ga 4p": 0.39}}, "structure": {"cell": {"a": 4.647, "c": 11.758}, "sites": [["Ba", "2a", 0, 0, 0], ["Mg", "2c", 0, 0.5, 0.25], ["In", "2d", 0, 0.5, 0.75], ["Ga", "4e", 0, 0, 0.3897]], "relaxed_in": "r²SCAN", "starting_structure": "a calculated one from the Alexandria database"}, "ground_state": {"method": "r²SCAN", "program": "our DFT code", "energy_above_hull_meV_per_atom": 0, "magnetic_order": "none"}, "notes_on_the_results": {"notes": ["Within 1.5 eV of the Fermi level the density of states, per eV and atom and averaged over about 0.1 eV, is highest (0.76) at −1.00 eV. It stays above half of that from −1.88 to −0.48 eV, which reaches beyond those 1.5 eV. Within 1.5 eV of the Fermi level it is lowest (0.19) at +0.35 eV."]}, "run_times": {"this_property": ["Our DFT code, r²SCAN single point with density of states, 2 runs (5 atoms, 8×8×8 k-mesh, 15×15×15 k-mesh for the density of states): 57 to 58 s each on 4 vCPUs (AMD EPYC).", "Of these, the runs added for the analysis of the shells (methods run: r²SCAN) used 3.8 vCPU-minutes.", "Of these, the runs added for the analysis of the Fermi level (methods run: r²SCAN) used 3.9 vCPU-minutes.", "A calculation may also rest on runs that weren't added for it."]}}